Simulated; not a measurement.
{"formula": "Zr3Rh2PdZn3", "space_group": "P-62m", "property": "electron–phonon coupling and superconductivity", "method": {"name": "Harmonic phonons and their coupling to the electrons by linear response in r²SCAN, without spin–orbit coupling, and then the isotropic Eliashberg equations, with an assumed μ* of 0.13, the conventional value (arXiv:cond-mat/9604124), which we take at the phonons' root mean square energy", "program": "dft", "known_error": "In our tests on 39 superconductors it gave 0.3 to 5.5 times the measured transition temperature, and typically 1.3 times, on 20 its λ was typically 1.5 times the value inferred from experiment, and a few metals that hardly superconduct, or don't, got transitions of up to 12 K."}, "notes": ["The mesh of phonons stands for a supercell 14 Å wide. The electrons' smearing of 0.4 eV, with which the phonons were calculated, can hide a weak charge-density wave. For the sums over the Fermi surface, the phonons and their coupling were interpolated onto a much denser mesh.", "Our own script gets the gap at 0 K, which is Δ and not 2Δ, from the isotropic transition by Mitrović's fit, the coherence length from that gap, and the penetration depth from λ and the plasma energy, as means over directions for a crystal without defects."], "caution": "Some of these results are doubtful; see the notes after them.", "structure": {"cell": {"a": 7.17, "c": 3.416}, "sites": [["Zr", "3f", 0.407, 0, 0], ["Rh", "2d", "1/3", "2/3", 0.5], ["Pd", "1a", 0, 0, 0], ["Zn", "3g", 0.7342, 0, 0.5]], "relaxed_in": "r²SCAN", "starting_structure": "a calculated one from the Open Quantum Materials Database"}, "values": {"electron_phonon_coupling_lambda": 0.69, "lambda_by_the_element_that_moves": {"Zr": 0.25, "Rh": 0.16, "Pd": 0.1, "Zn": 0.19}, "three_lowest_branches_share_of_lambda_percent": 27, "most_strongly_coupled_share_of_the_zone_that_gives_half_of_lambda_percent": 42, "superconducting_temperature_K": 3.4, "superconducting_temperature_at_other_mu_star_K": {"0.10": 4.6, "0.16": 2.4}, "superconducting_temperature_anisotropic_K": 3.6, "superconducting_temperature_by_mcmillans_formula_K": 3.7, "superconducting_temperature_by_allen_and_dynes_formula_K": 3.8, "superconducting_gap_meV": 0.53, "gap_spread_percent": 32, "london_penetration_depth_nm": 74, "coherence_length_nm": 81, "sommerfeld_coefficient_with_phonon_enhancement_mJ_per_K2_per_mol_of_formula_units": 24, "states_of_both_spins_at_fermi_level_per_eV_per_atom": 0.66, "plasma_energy_eV": 3.5, "root_mean_square_fermi_speed_1e6_m_per_s": 0.34, "coupling_weighted_logarithmic_mean_phonon_energy_meV": 12, "coupling_weighted_root_mean_square_phonon_energy_meV": 15, "lambda_times_mean_square_phonon_energy_meV2": 160, "phonon_energy_below_which_half_of_lambda_lies_meV": 14, "highest_phonon_energy_meV": 29}, "ground_state": {"method": "r²SCAN", "program": "dft", "energy_above_hull_meV_per_atom": 8, "magnetic_order": "none"}, "notes_on_the_results": {"notes": ["The density of states is averaged over much less than 0.1 eV, and a mean over that range differs from it.", "The anisotropic transition temperature is from equations that let the gap vary over the Fermi surface, and follow the density of states away from the Fermi level. At a quarter of that temperature, the middle 90% of the states at the Fermi level have gaps of 0.43 to 0.61 meV, a spread of 32% of their mean.", "With an eighth of the points on the mesh for the Fermi surface, λ comes out within 1%, and the transition within 0.1 K. The full mesh's density of states is within 3% of the converged one. The phonons' own mesh wasn't refined."]}, "run_times": {"this_property": ["r²SCAN single point, 2 runs (9 atoms): 9 s (112 k-points) and 22 s (735 k-points) on 4 vCPUs (Intel Xeon).", "r²SCAN relaxation (9 atoms, 297 k-points, 4 steps): 11 s on 4 vCPUs (AMD EPYC).", "r²SCAN DFPT electron–phonon coupling with its ground state, Boltzmann resistivity and Eliashberg equations (9 atoms, 128 k-points, 16-point q-mesh, 3,456-point fine k- and q-mesh): 7.1 min on 60 vCPUs (Intel Xeon).", "Together these used 7.1 vCPU-hours."]}}